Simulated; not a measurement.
{"formula": "ZrNiSn", "space_group": "F-43m", "property": "second-order optical susceptibility", "method": {"name": "r²SCAN perturbation theory to third order, for the electrons at low frequency with the ions held", "program": "The DFT code, with our own scripts for the figures over directions", "known_error": "In our tests on CdTe, ZnGeP₂, GaAs and ZnO, whose gaps in r²SCAN are under 1.5 eV, the largest entries were 1.2, 1.2, 1.35 and 3.2 times those measured with infrared light (ZnO's by Zu et al., arXiv:2304.14532), and a smaller entry was far rougher."}, "notes": ["The response has local fields but no excitons, and keeps r²SCAN's own gap, which is about 0.6 eV on its k-mesh, though a mesh can miss the band edges.", "d is half of χ⁽²⁾, in Voigt's notation with x, y and z along a, b and c. Symmetry, and Kleinman's at low frequency, gives the entries that aren't listed, and all change sign in the inverted crystal.", "A powder's d is Kurtz and Perry's root mean square over orientations, which ignores phase matching. The largest d is a size, without its sign.", "A direction in square brackets is a lattice vector's.", "The values leave out spin–orbit coupling.", "The remaining notes are on the crystal's structure and ground state.", "In an intermetallic compound, boride, carbide or silicide of a transition metal, the gap in r²SCAN can be too wide as well as too narrow."], "caution": "The crystal's structure or ground state is in some doubt; see the notes after the results.", "structure": {"cell": {"a": 6.114}, "sites": [["Zr", "4a", 0, 0, 0], ["Ni", "4c", 0.25, 0.25, 0.25], ["Sn", "4b", 0.5, 0.5, 0.5]], "relaxed_in": "r²SCAN", "starting_structure": "a calculated one from the Materials Project"}, "values": {"powder_d_pm_per_V": 157, "largest_d_with_pump_and_harmonic_polarised_alike_pm_per_V": 215, "light_polarised_for_that_d": "along [111]", "d_pm_per_V": {"d14": -186}, "refractive_index": 4.397, "miller_ratio_pm_per_V": 0.026}, "ground_state": {"method": "r²SCAN", "program": "dft", "energy_above_hull_meV_per_atom": 0, "magnetic_order": "none"}, "notes_on_the_results": {"notes": ["Miller's ratio is the powder's d over the cube of the mean linear susceptibility. The run bounds its own numerical error at 1.23 pm/V in an entry of d.", "The remaining notes are on the crystal's structure and ground state.", "Learned potentials relaxed some other structures of this formula and put them higher, and DFT didn't calculate them, so one may still be lower."]}, "run_times": {"this_property": ["r²SCAN DFPT Raman tensors and χ⁽²⁾ with their ground state (3 atoms, 6×6×6 k-mesh, 8×8×8 k-mesh for the density and further k-points of its own for the field's response): 35 s on 16 vCPUs (AMD EPYC)."]}}